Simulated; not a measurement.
{"formula": "LaAuInGa", "space_group": "F-43m", "property": "Bader charges", "method": {"name": "r²SCAN, with Bader's analysis of the density", "program": "our DFT code", "known_error": "In our tests on over 100 crystals, our DFT code's and VASP's mean charges of an element differed by 0.01 e in the median, and by about 0.3 e at most, in perchlorates, where our DFT code's match a calculation with all the electrons."}, "notes": ["A Bader charge is not an oxidation state: in a salt it's usually smaller, and in an alloy it also counts how the atoms share the space.", "Our own script averages the atoms' charges, and gives any maximum of the density on a bond between two like atoms of a non-metal or metalloid to those atoms.", "Electrons between the atoms, as in an electride, count as an atom's unless the density has a maximum there.", "The values leave out spin–orbit coupling."], "values": {"mean_charges_e": {"La": 1.45, "Au": -1.1, "In": 0.11, "Ga": -0.46}, "mean_basin_volumes_Å3": {"La": 21.3, "Au": 26.5, "In": 22.8, "Ga": 22.1}}, "structure": {"cell": {"a": 7.186}, "sites": [["La", "4a", 0, 0, 0], ["Au", "4c", 0.25, 0.25, 0.25], ["In", "4b", 0.5, 0.5, 0.5], ["Ga", "4d", 0.75, 0.75, 0.75]], "relaxed_in": "r²SCAN", "starting_structure": "a calculated one from the Alexandria database"}, "ground_state": {"method": "r²SCAN", "program": "our DFT code", "energy_above_hull_meV_per_atom": 143, "magnetic_order": "none"}, "run_times": {"this_property": ["Our DFT code, r²SCAN single point with Bader charges (4 atoms, 13×13×13 k-mesh): 36 s on 4 vCPUs (Intel Xeon)."]}}